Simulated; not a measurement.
{"formula": "Sr2CaGa", "space_group": "I-4", "property": "Bader charges", "method": {"name": "r²SCAN, with Bader's analysis of the density", "program": "our DFT code", "known_error": "In our tests on over 100 crystals, our DFT code's and VASP's mean charges of an element differed by 0.01 e in the median, and by about 0.3 e at most, in perchlorates, where our DFT code's match a calculation with all the electrons."}, "notes": ["Sites are numbered by element in the order of the structure's list, and are given only where an element's atoms differ by 0.05 e or more.", "A Bader charge is not an oxidation state: in a salt it's usually smaller, and in an alloy it also counts how the atoms share the space.", "Our own script averages the atoms' charges, and gives any maximum of the density on a bond between two like atoms of a non-metal or metalloid to those atoms."], "caution": "Some of these results are doubtful; see the notes after them.", "values": {"mean_charges_e": null}, "structure": {"cell": {"a": 13.366, "c": 6.86}, "sites": [["Sr", "8g", 0.0342, 0.1344, 0.2351], ["Sr", "8g", 0.0829, 0.6235, 0.9916], ["Ca", "8g", 0.1673, 0.7224, 0.5209], ["Ga", "8g", 0.0601, 0.2081, 0.7314]], "relaxed_in": "r²SCAN", "starting_structure": "a calculated one from the Alexandria database"}, "ground_state": {"method": "r²SCAN", "program": "our DFT code", "energy_above_hull_meV_per_atom": 51, "magnetic_order": "ferromagnetic", "kind_of_order_is_decided_in_this_method": false}, "notes_on_the_results": {"notes": ["A run for this analysis departs from the ground state's: a moment differs by 0.99 μB. So one of the two isn't converged, or they are in different states. For that reason its figures, which follow, don't count as the crystal's values.", "Bader charges, in e, as each element's mean: Sr +1.04, Ca +0.83 and Ga −2.85.", "The density has maxima away from the nuclei, whose 0.06 electrons per formula unit belong to no atom.", "Where an element's atoms differ, their charges by site are: Sr1 +1.12 and Sr2 +0.95.", "The atoms' regions have mean volumes, in Å³, of: Sr 29.1, Ca 27.9 and Ga 65.9.", "The remaining notes are on the crystal's structure and ground state.", "The magnetic order is undecided, since the lowest states are too close to rank with confidence. DFT often gives a metal weak moments that the real one lacks, so this one's may not be real."]}, "run_times": {"this_property": ["Our DFT code, r²SCAN single point with Bader charges (16 atoms, 160 k-points, spin-polarised): 13 min on 16 vCPUs (Intel Xeon)."]}}